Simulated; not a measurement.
{"formula": "La5IrS4", "space_group": "I4/m", "property": "electric field gradients and quadrupole couplings", "method": {"name": "r²SCAN+rVV10", "program": "dft", "known_error": "These runs use's own PAW data, which differ from the ground state's."}, "notes": ["The gradients are for atoms at rest. Vzz is the tensor's principal value of largest size. A coupling is the size of eQVzz/h, for the isotope's tabulated quadrupole moment Q (Stone, IAEA, INDC(NDS)-0833, 2021). A site's number counts its element's sites in the structure's order.", "Spin–orbit coupling is left out, which can move the gradients at and beside Ir. In our tests it moved some heavy elements' by next to nothing, and Bi's in Bi₂Se₃ by over half."], "caution": "Some of these results are doubtful; see the notes after them.", "values": {"sites": {"La1": {"Vzz_1e21_V_per_m2": -4.8, "asymmetry": 0.0, "isotope": "139La", "quadrupole_coupling_size_MHz": 23.9, "highest_NQR_line_MHz": 5.13}, "La2": {"Vzz_1e21_V_per_m2": 1.16, "asymmetry": 0.53, "isotope": "139La", "quadrupole_coupling_size_MHz": 5.77, "highest_NQR_line_MHz": 1.2}, "Ir": {"Vzz_1e21_V_per_m2": -35.6, "asymmetry": 0.0, "Vzz_axis": "along c (towards a neighbouring La)", "isotope": "191Ir", "quadrupole_coupling_size_MHz": 702, "highest_NQR_line_MHz": 351}, "S": {"Vzz_1e21_V_per_m2": -1.29, "asymmetry": 0.17, "isotope": "33S", "quadrupole_coupling_size_MHz": 2.16, "highest_NQR_line_MHz": 1.09}}}, "structure": {"cell": {"a": 9.303, "c": 5.975}, "sites": [["La", "2a", 0, 0, 0], ["La", "8h", 0.209, 0.402, 0], ["Ir", "2b", 0, 0, 0.5], ["S", "8h", 0.0964, 0.6958, 0]], "relaxed_in": "r²SCAN+rVV10", "starting_structure": "a guess, made by putting other elements into another crystal's structure, and relaxing or resizing it with learned potentials"}, "ground_state": {"method": "r²SCAN+rVV10", "program": "dft", "energy_above_hull_meV_per_atom": 23, "magnetic_order": "none"}, "notes_on_the_results": {"notes": ["By Löwdin's projections in the DFT code, Ir's d orbitals hold 8.10 electrons, and dxy + dx²−y² − (dxz + dyz)/2 − dz² is −0.02, with z along the axis of Vzz. These counts move charge from anions to cations, so they compare only between sites with like neighbours, and to about 0.03 electron. A positive imbalance makes Vzz more positive, but uneven p orbitals, which aren't counted, often outweigh it.", "The gradient at Ir is less sure than the known error says.", "At La1, La2 and S, a coarser mesh of k-points may change the gradient by up to a quarter, or by 0.04 × 10²¹ V/m² where it is small.", "The remaining notes are on the crystal's structure and ground state.", "Learned potentials relaxed some other structures of this formula and put them higher, and DFT didn't calculate them, so one may still be lower."]}, "run_times": {"this_property": ["r²SCAN+rVV10 single point with electric field gradients (10 atoms, 2,048 k-points): 3.3 min on 4 vCPUs (Intel Xeon).", "r²SCAN+rVV10 single point with electric field gradients on a coarser k-mesh as a check (10 atoms, 768 k-points): 2.1 min on 4 vCPUs (Intel Xeon).", "r²SCAN+rVV10 single point (10 atoms, 360 k-points): 17 s on 16 vCPUs (Intel Xeon).", "Together these used 26 vCPU-minutes."]}}